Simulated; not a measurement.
{"formula": "CaCrRuP2", "space_group": "I-4m2", "property": "orbital make-up of the electronic states", "method": {"name": "r²SCAN, with Löwdin's projections of the states", "program": "our DFT code", "known_error": "In our tests on 61 crystals, our DFT code and VASP agreed within 0.05 eV on a centre and 1 point on a share nine times in ten, but another choice of orbitals often changes a share by 10 to 60% of itself, and typically moves a centre by 0.1 eV, or by 0.3 for an early metal's d and 0.7 for a metal's p."}, "notes": ["Our DFT code projects the states on free atoms' orbitals, made orthogonal by Löwdin's method, and our own script averages over energy, so counts and shares are approximate.", "A shell's centre is the mean energy of the middle 80% of its filled states, over all its element's atoms, and its marks are the means around their 10% and 90% points. Its count includes its share of the bonds, so a formally empty shell has one too.", "Energies are from the Fermi level, and states are counted down to −12 eV, or −17 for Cr 3d and P 3p. A shell may have gaps between its marks, so its centre is a mean and needn't be a level. Weight in a distant band can pull a mark far out, and the centre too.", "Densities of states are of both spins, and are converged to about 5%, except beside narrow peaks and in dips. Those at the Fermi level are averaged over about 0.1 eV, so beside a steep edge they take in its tail.", "The rest of the states lies in shells that aren't named, such as most elements' outer s, or in no orbital, as between the atoms. Most metals' empty p shells aren't projected on, so their neighbours' counts and shares take in part of that weight.", "The empty d shell of Ca is projected on for the shares, and not for the counts.", "The d shell of Ca is wide enough to take in part of the neighbours' states, so its weight at the Fermi level can be too high.", "The remaining notes are on the crystal's structure and ground state.", "r²SCAN puts the magnetic metals Cr, Fe and Co too low in energy beside many of their compounds, so one that has been made can seem unstable, most of all where that element is among its competing phases.", "r²SCAN can give a metal moments that are too large, or that the real one lacks, and can choose the wrong order."], "structure": {"cell": {"a": 3.989, "c": 10.044}, "sites": [["Ca", "2a", 0, 0, 0], ["Cr", "2c", 0, 0.5, 0.25], ["Ru", "2d", 0, 0.5, 0.75], ["P", "4e", 0, 0, 0.3736]], "relaxed_in": "r²SCAN", "starting_structure": "a calculated one from the Alexandria database"}, "values": {"filled_shells": {"Cr 3d": {"electrons_per_atom": 5.3, "centre_eV": -2.41, "lower_mark_eV": -5.5, "upper_mark_eV": -0.8}, "Ru 4d": {"electrons_per_atom": 7.5, "centre_eV": -3.03, "lower_mark_eV": -5.7, "upper_mark_eV": -1.0}, "P 3p": {"electrons_per_atom": 3.8, "centre_eV": -4.77, "lower_mark_eV": -6.6, "upper_mark_eV": -2.1}}, "states_at_the_fermi_level_per_eV_per_atom": 0.27, "mean_states_per_eV_per_atom_in_ranges_from_the_fermi_level": {"−1.5 to 0 eV": 0.54, "−0.3 to 0 eV": 0.29, "0 to 0.3 eV": 0.27, "0 to 1.5 eV": 0.58}, "shares_at_the_fermi_level_percent": {"Ru 4d": 29, "Cr 3d": 26, "P 3p": 17, "Ca 3d": 14, "the rest": 14}, "states_at_the_fermi_level_per_eV_per_atom_of_its_element": {"Ca 3d": 0.19, "Cr 3d": 0.35, "Ru 4d": 0.39, "P 3p": 0.12}}, "ground_state": {"method": "r²SCAN", "program": "our DFT code", "energy_above_hull_meV_per_atom": 9, "magnetic_order": "ferromagnetic"}, "notes_on_the_results": {"notes": ["Within 1.5 eV of the Fermi level the density of states, per eV and atom and averaged over about 0.1 eV, is highest (0.84) at the lower end of that range. Within 1.5 eV of the Fermi level it is lowest (0.27) at +0.10 eV."]}, "run_times": {"this_property": ["Our DFT code, r²SCAN single point with density of states, 2 runs (5 atoms, 10×10×10 k-mesh, 18×18×18 k-mesh for the density of states, spin-polarised): 37 to 38 s each on 16 vCPUs (AMD EPYC).", "Of these, the runs added for the analysis of the shells (methods run: r²SCAN) used 10 vCPU-minutes.", "Of these, the runs added for the analysis of the Fermi level (methods run: r²SCAN) used 9.9 vCPU-minutes.", "A calculation may also rest on runs that weren't added for it."]}}